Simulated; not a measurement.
{"formula": "NiWO4", "space_group": "P2/c", "property": "a calculation that gave no result", "of": "relaxed structure and ground state", "method": {"name": "r²SCAN", "program": "ABINIT 10.8.3", "in_general": "The crystal is relaxed with density functional theory in ABINIT, a plane-wave PAW code, using r²SCAN, a meta-GGA functional, with spin. DFT starts from a learned potential's guess (PET-MAD or PET-OMat) where that lies near the starting structure, and from the starting structure too where the guess goes far. A few collinear magnetic orders are tried wherever a moment survives, and the relaxation keeps the starting symmetry unless such an order lowers it. All this is at 0 K, for perfectly ordered crystals, without zero-point energy, spin–orbit coupling, a Hubbard U or long-range dispersion forces. ABINIT's PAW files are the JTH set, which was made with PBE. In our tests ABINIT's formation energies differed from those of another code, our DFT code, by 7 meV per atom in the median, but by 40 to 70 in some oxides, oxysalts, nitrides and fluorides."}, "notes": ["Its times may leave out other runs that it had begun."], "structure": {"relaxed_in": null, "starting_structure": "a measured one from the Crystallography Open Database", "before_relaxation": {"space_group": "P2/c", "cell": {"a": 4.599, "b": 5.661, "c": 4.907, "beta": 90.03}, "sites": [["Ni", "2e", 0, 0.1616, 0.25], ["W", "2f", 0.5, 0.6786, 0.25], ["O", "4g", 0.2356, 0.1228, 0.6047], ["O", "4g", 0.2759, 0.3895, 0.0796]]}}, "notes_on_the_results": {"notes": ["It stopped with an error."]}, "run_times": {"this_calculation": ["ABINIT, r²SCAN single point, 28 runs: from 2.4 min (12 atoms, 128 k-points, light settings) to 1.9 h (24 atoms, 60 k-points, spin-polarised, light settings) on 16 vCPUs, summing to 9.6 h.", "The learned potential PET-OMat, finite-difference Hessian to precondition DFT's relaxation, 5 runs: from 9 s to 15 s (both of those: 12 atoms) on 4 vCPUs (Intel Xeon), summing to 60 s.", "ABINIT, r²SCAN relaxation, 5 runs: from 12 min (12 atoms, 160 k-points, 2 steps) to 31 min (24 atoms, 24 k-points, spin-polarised, 4 steps) on 16 vCPUs (AMD EPYC), summing to 1.7 h.", "ABINIT, r²SCAN single point with band energies, unfinished (24 atoms, 96 k-points, spin-polarised): 36 min on 16 vCPUs (AMD EPYC).", "Together these used 191 vCPU-hours."]}}